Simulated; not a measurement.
{"formula": "Au4Sb2Te3", "space_group": "C2/m", "property": "electric field gradients and quadrupole couplings", "method": {"name": "r²SCAN+rVV10", "program": "dft", "known_error": "These runs use's own PAW data, which differ from the ground state's."}, "notes": ["The gradients are for atoms at rest. Vzz is the tensor's principal value of largest size. A coupling is the size of eQVzz/h, for the isotope's tabulated quadrupole moment Q (Stone, IAEA, INDC(NDS)-0833, 2021). A site's number counts its element's sites in the structure's order.", "Spin–orbit coupling is left out, which can move the gradients at and beside Au, Sb and Te. In our tests it moved some heavy elements' by next to nothing, and Bi's in Bi₂Se₃ by over half."], "caution": "Some of these results are doubtful; see the notes after them.", "values": {"sites": {"Au1": {"Vzz_1e21_V_per_m2": 3.72, "asymmetry": 0.18, "Vzz_axis": "along c", "isotope": "197Au", "quadrupole_coupling_size_MHz": 49.2, "highest_NQR_line_MHz": 24.7}, "Au2": {"Vzz_1e21_V_per_m2": -9.37, "asymmetry": 0.21, "Vzz_axis": "towards a neighbouring Sb", "isotope": "197Au", "quadrupole_coupling_size_MHz": 124, "highest_NQR_line_MHz": 62.4}, "Sb": {"Vzz_1e21_V_per_m2": -11.4, "asymmetry": 0.28, "isotope": "121Sb", "quadrupole_coupling_size_MHz": 150, "highest_NQR_line_MHz": 44.4}, "Te1": {"Vzz_1e21_V_per_m2": 9.47, "asymmetry": 0.09}, "Te2": {"Vzz_1e21_V_per_m2": 7.75, "asymmetry": 0.87}}}, "structure": {"cell": {"a": 12.267, "b": 4.128, "c": 9.556, "beta": 116.52}, "sites": [["Au", "4i", 0.105, 0, 0.3383], ["Au", "4i", 0.3274, 0, 0.9901], ["Sb", "4i", 0.2437, 0, 0.6667], ["Te", "2a", 0, 0, 0], ["Te", "4i", 0.4377, 0, 0.3108]], "relaxed_in": "r²SCAN+rVV10", "starting_structure": "a calculated one from the Alexandria database"}, "ground_state": {"method": "r²SCAN+rVV10", "program": "dft", "energy_above_hull_meV_per_atom": 75, "magnetic_order": "none"}, "notes_on_the_results": {"notes": ["By Löwdin's projections in the DFT code, Au1's d orbitals hold 9.60 electrons, and dxy + dx²−y² − (dxz + dyz)/2 − dz² is −0.03, with z along the axis of Vzz; Au2's d orbitals hold 9.67 electrons, and dxy + dx²−y² − (dxz + dyz)/2 − dz² is +0.08, with z along the axis of Vzz. These counts move charge from anions to cations, so they compare only between sites with like neighbours, and to about 0.03 electron. A positive imbalance makes Vzz more positive, but uneven p orbitals, which aren't counted, often outweigh it.", "The gradient at Au1 and Au2 is less sure than the known error says. Those of linear gold(I) were 11 to 38% too small, and those of square-planar gold(III) up to 1.9 mm/s off, most of all where the measured one is near zero.", "At Sb, Te1 and Te2, a coarser mesh of k-points may change the gradient by up to a quarter, or by 0.04 × 10²¹ V/m² where it is small.", "Where the asymmetry is near 1, Vzz's sign and axis say little."]}, "run_times": {"this_property": ["r²SCAN+rVV10 single point with electric field gradients (9 atoms, 1,920 k-points): 32 s on 16 vCPUs (Intel Xeon).", "r²SCAN+rVV10 single point with electric field gradients on a coarser k-mesh as a check (9 atoms, 972 k-points): 40 s on 16 vCPUs (Intel Xeon).", "r²SCAN+rVV10 single point (9 atoms, 432 k-points): 26 s on 16 vCPUs (AMD EPYC).", "Together these used 26 vCPU-minutes."]}}